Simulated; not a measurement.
{"formula": "NbVMoFe", "space_group": "F-43m", "property": "magnetic ordering temperature, exchange couplings and magnons", "method": {"name": "r²SCAN linear response, with a classical Monte Carlo", "program": "The DFT code and UppASD 6.0.2"}, "notes": ["The spins are turned slightly, with all the electrons free to relax, and the energy is mapped on E = −Σ J e·e over pairs of unit vectors, so a positive J favours parallel spins.", "The Curie–Weiss temperature is much rougher than an ordering temperature, and can have the wrong sign where couplings compete.", "A coupling's neighbours are the number of such pairs that an atom of its first site has, on average.", "The remaining notes are on the crystal's structure and ground state.", "r²SCAN puts the magnetic metals Cr, Fe and Co too low in energy beside many of their compounds, so one that has been made can seem unstable, most of all where that element is among its competing phases.", "r²SCAN can give a metal moments that are too large, or that the real one lacks, and can choose the wrong order."], "caution": "Some of these results are doubtful; see the notes after them.", "structure": {"cell": {"a": 6.177}, "sites": [["Nb", "4a", 0, 0, 0], ["V", "4b", 0.5, 0.5, 0.5], ["Mo", "4c", 0.25, 0.25, 0.25], ["Fe", "4d", 0.75, 0.75, 0.75]], "relaxed_in": "r²SCAN", "starting_structure": "a calculated one from the Alexandria database"}, "values": {"curie_temperature_K": 862, "mean_field_temperature_K": 1010, "curie_weiss_temperature_K": -747, "model_keeps_the_order": true, "magnon_bandwidth_meV": 829, "spin_wave_stiffness_meV_Å2": 4300, "exchange_stiffness_pJ_per_m": 24, "mean_spins_with_what_they_induce_μB": {"V": 0.81, "Fe": 1.64}, "chief_couplings": [{"pair": "V–Fe", "distance_Å": 2.67, "neighbours": 4, "spins": "opposed", "J_meV": -32.1}, {"pair": "V–Fe", "distance_Å": 5.12, "neighbours": 12, "spins": "opposed", "J_meV": -9.5}, {"pair": "V–Fe", "distance_Å": 6.73, "neighbours": 12, "spins": "opposed", "J_meV": 1.2}, {"pair": "V–Fe", "distance_Å": 8.02, "neighbours": 4, "spins": "opposed", "J_meV": -2.0}, {"pair": "V–Fe", "distance_Å": 8.02, "neighbours": 12, "spins": "opposed", "J_meV": 0.7}, {"pair": "V–V", "distance_Å": 4.37, "neighbours": 12, "spins": "parallel", "J_meV": 5.8}, {"pair": "Fe–Fe", "distance_Å": 4.37, "neighbours": 12, "spins": "parallel", "J_meV": -7.0}, {"pair": "Fe–Fe", "distance_Å": 6.18, "neighbours": 6, "spins": "parallel", "J_meV": 7.5}]}, "ground_state": {"method": "r²SCAN", "program": "dft", "energy_above_hull_meV_per_atom": 118, "magnetic_order": "ferrimagnetic"}, "notes_on_the_results": {"notes": ["In this calculation it is a metal. The moments on Nb (0.45 μB) and Mo (0.28 μB) count as induced, and not as spins. Induced moments are by Hirshfeld's partitioning.", "All of one atom's couplings add up to: V +305, Fe +208 meV. In such a sum each counts as positive where it favours this order. The model fades them out between 12 and 24 Å, and each sum is of the faded ones, though the chief couplings are given whole. In the model, parallel spins lie 234 meV per spin above this order, with the structure held.", "In the model this order is stable against every small turn, so no spiral, canting or other order lies lower.", "Pairs with the small moments of V carry 75% of the couplings. Such moments change their size as they turn, which the model leaves out, so the temperatures are rough. In a ferrimagnet the Curie–Weiss temperature describes only the susceptibility far above the transition, and says little about the transition itself.", "The magnons are from linear spin-wave theory without anisotropy. The higher magnons would be broadened by the electrons' spin flips.", "The response is on a k-mesh of 1,331 points, with a smearing of 0.1 eV.", "A metal's distant couplings converge slowly. In our test on 142 metals of up to 16 atoms, by the force theorem, a k-mesh 1.5 times as fine, with the couplings faded out by 36 Å, changed the mean-field temperature by a median 1%. It changed those stiffnesses and magnon speeds that we would give as values by a median 3%, and one in ten by over 14%, and it reversed the order's stability against small turns in 9 of the metals."]}, "run_times": {"this_property": ["r²SCAN single point (4 atoms, 6×6×6 k-mesh, spin-polarised, light settings): 6 s on 4 vCPUs (Intel Xeon).", "r²SCAN single point with exchange couplings (4 atoms, 11×11×11 k-mesh, spin-polarised): 6.8 min on 8 vCPUs (Intel Xeon).", "UppASD, classical Heisenberg Monte Carlo temperature scan with the model's ground state and spin waves (2 spins and 1,910 couplings per cell, supercells of some thousands of spins): 7.9 min on 4 vCPUs (AMD EPYC).", "Together these used 86 vCPU-minutes."]}}